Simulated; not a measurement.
{"formula": "CoAu2(CN)8·8H2O", "space_group": "P-1", "property": "band gap", "method": {"name": "HSE06, without phonons or spin–orbit coupling, but for the values that name the coupling", "program": "dft", "known_error": "In our tests on 44 magnetic insulators of 3d metals, HSE06 missed the measured gap, mostly an edge of absorption, by 0.7 eV on average, and was usually too wide."}, "notes": ["Excitations within a partly filled d shell can absorb light far below this gap.", "That is with the moments along c, and is only an estimate, since a magnet's band edges may be other states in the two methods.", "Coordinates of k are in the reciprocal axes of the conventional cell.", "The remaining notes are on the crystal's structure and ground state.", "r²SCAN+rVV10 can choose the wrong magnetic order, or give one to a crystal that really has none."], "caution": "The crystal's structure or ground state is in some doubt; see the notes after the results.", "values": {"band_gap_eV": 4.04, "gap_type": "direct", "valence_top_at": "zone-boundary point k = (0.5, 0, −0.5)", "conduction_bottom_at": "zone-boundary point k = (0.5, 0, −0.5)", "least_direct_gap_eV": 4.04, "band_gap_with_spin_orbit_eV": 4.03}, "structure": {"cell": {"a": 6.378, "b": 8.295, "c": 10.093, "alpha": 93.16, "beta": 105.59, "gamma": 99.5}, "sites": [["Co", "1a", 0, 0, 0], ["Au", "1f", 0.5, 0, 0.5], ["Au", "1g", 0, 0.5, 0.5], ["C", "2i", 0.0069, 0.4232, 0.6842], ["C", "2i", 0.1003, 0.7294, 0.5917], ["C", "2i", 0.3198, 0.0076, 0.3063], ["C", "2i", 0.4512, 0.2233, 0.5518], ["O", "2i", 0.0159, 0.2532, 0.0335], ["O", "2i", 0.2564, 0.035, 0.9129], ["O", "2i", 0.3991, 0.4489, 0.1637], ["O", "2i", 0.4131, 0.7039, -0.0002], ["N", "2i", 0.0168, 0.3823, 0.7926], ["N", "2i", 0.1575, 0.8618, 0.6465], ["N", "2i", 0.2174, 0.0123, 0.1939], ["N", "2i", 0.4256, 0.3533, 0.5827], ["H", "2i", 0.0173, 0.3016, 0.9462], ["H", "2i", 0.1476, 0.3186, 0.1023], ["H", "2i", 0.2304, -0.003, 0.8158], ["H", "2i", 0.264, 0.7295, 0.9718], ["H", "2i", 0.3841, 0.1275, 0.9414], ["H", "2i", 0.4048, 0.6188, 0.0635], ["H", "2i", 0.4722, 0.4955, 0.2589], ["H", "2i", 0.4993, 0.3913, 0.1281]], "relaxed_in": "r²SCAN+rVV10", "starting_structure": "a measured one from the Crystallography Open Database"}, "ground_state": {"method": "r²SCAN+rVV10", "program": "dft", "energy_above_hull_meV_per_atom": 293, "band_gap_eV": 1.9, "band_gap_with_spin_orbit_eV": 1.89, "magnetic_order": "ferromagnetic", "kind_of_order_is_decided_in_this_method": false}, "notes_on_the_results": {"notes": ["Both edges belong to the minority spin.", "The valence bands are as high at Γ, to within 0.01 eV.", "The gap with spin–orbit coupling is HSE06's, less the 0.01 eV that the coupling takes from the gap in r²SCAN+rVV10 on this structure.", "The remaining notes are on the crystal's structure and ground state.", "Its volume ends 6% smaller than in the measured structure from which it began. The calculation leaves out thermal and zero-point expansion.", "The magnetic order is undecided, since the lowest states are too close to rank with confidence."]}, "run_times": {"this_property": ["HSE06 single point with band energies (43 atoms, 18 k-points, bands at 6 k-points, spin-polarised): 80 s on 32 vCPUs (AMD EPYC)."]}}